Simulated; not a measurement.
{"formula": "HgInGaTe4", "space_group": "I-4", "property": "band gap under pressure", "method": {"name": "r²SCAN+rVV10, from cells of slightly less and more volume with the shape and atoms relaxed, at 0 K", "program": "dft", "known_error": "In our tests of r²SCAN on nine mostly stiff crystals without moments, the gap's dE/d ln V was on average 1.0 eV from the measured one and its dE/dP 7 meV per GPa, though a soft crystal's error per GPa can be many times that."}, "notes": ["The slopes leave out spin–orbit coupling, which can change them.", "The remaining notes are on the crystal's structure and ground state.", "Without spin–orbit coupling, a narrow gap in r²SCAN+rVV10 of a compound of Sb, Te, Hg or Tl can be too wide as well as too narrow.", "With spin–orbit coupling a gap in r²SCAN+rVV10 is usually too narrow, so it needn't be nearer the real one than the gap without."], "structure": {"cell": {"a": 6.18, "c": 12.177}, "sites": [["Hg", "2a", 0, 0, 0], ["In", "2c", 0, 0.5, 0.25], ["Ga", "2b", 0, 0, 0.5], ["Te", "8g", 0.2076, 0.2623, 0.6336]], "relaxed_in": "r²SCAN+rVV10", "starting_structure": "a calculated one from the Open Quantum Materials Database"}, "values": {"gap_slope_with_pressure_meV_per_GPa": 43.8, "gap_slope_with_log_volume_eV": -1.4, "least_direct_gap_slope_with_log_volume_eV": -1.4, "hydrostatic_bulk_modulus_GPa": 31.9}, "ground_state": {"method": "r²SCAN+rVV10", "program": "dft", "energy_above_hull_meV_per_atom": 0, "band_gap_eV": 1.05, "band_gap_with_spin_orbit_eV": 0.79, "magnetic_order": "none"}, "notes_on_the_results": {"notes": ["With 2% less and more volume (steps of 0.02 in ln V), and the shape and atoms relaxed, the pressure changes by +0.67 and −0.60 GPa, which is a bulk modulus of 31.9 GPa. Each 1% of volume changes a by 0.32% and c by 0.36%.", "The r²SCAN+rVV10 gap changes by +27 meV when squeezed and by −29 meV when stretched, so dE/d ln V is −1.40 eV and dE/dP is 43.8 meV per GPa.", "The gap stays direct, so the least direct gap has nearly the same slope."]}, "run_times": {"this_property": ["r²SCAN+rVV10 relaxation in a fixed cell, 7 runs (7 atoms, 200 k-points): from 6 s (2 steps) to 26 s (1 step) on 16 vCPUs, summing to 84 s.", "r²SCAN+rVV10 single point with band energies, 3 runs (7 atoms, 36 k-points, bands at 37 k-points): 17 s each on 4 vCPUs (Intel Xeon), summing to 51 s.", "Together these used 26 vCPU-minutes."]}}